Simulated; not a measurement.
{"formula": "Cs2LiAl3F12", "space_group": "R-3m", "property": "point defect", "of": {"defect": "Mg on Li's site"}, "method": {"name": "r²SCAN supercell at one k-point, searched from several starting structures in PBEsol, corrected for its size, and set against HSE06's band edges", "program": "VASP 6.6.1, with our DFT code for the band edges and the permittivity, and pydefect 0.10.1 for the correction"}, "notes": ["Charges from +1 to −1 were calculated, in a supercell of 72 atoms whose images lie 9.9 Å apart. There, at one mean-value k-point, away from Γ, VASP relaxed eight defect structures with PBEsol, and then, with r²SCAN, the best at each charge that the defect held. A relaxation stops, often at its first step in the second functional, once it is predicted to gain under 4 meV more in the first or 8 meV in the second, and that gain is counted. One that runs out of steps may have up to 50 meV left. The size correction (after Kumagai and Oba) uses a static permittivity of 5.5 to 8.2 by axis.", "The remaining notes are on the crystal's structure and ground state.", "The gap of a halide in r²SCAN is typically 25 to 35% too narrow, by our tests."], "caution": "Some of these results are doubtful; see the notes after them.", "structure": {"cell": {"a": 6.974, "c": 17.488}, "sites": [["Cs", "6c", 0, 0, 0.373], ["Li", "3a", 0, 0, 0], ["Al", "9d", 0.5, 0, 0.5], ["F", "18h", 0.1255, 0.8745, 0.1821], ["F", "18h", 0.1385, 0.8615, 0.9317]], "relaxed_in": "r²SCAN", "starting_structure": "a measured one from the Crystallography Open Database"}, "values": {"host_band_gap_eV": 9.62, "stable_charges": null, "transition_levels": [{"charges": "+1/0", "above_valence_band_eV": null, "below_conduction_band_eV": null}, {"charges": "0/-1", "above_valence_band_eV": null, "below_conduction_band_eV": null}], "formation_energy_with_fermi_level_at_valence_band_top_eV": {"+1": -7.2, "0": null, "-1": 10.41}, "formation_energy_with_fermi_level_in_mid_gap_eV": -2.39, "growth_for_these_energies": {"favours_the_defect": "most", "chemical_potentials_from_elements_at_0_K_eV": {"Mg": -1.58, "Li": -1.72}, "in_equilibrium_with": ["elemental Al", "solid AlF₃ from the Materials Project", "solid CsAlF₄ from the Materials Project", "solid CsMgAlF₆ from the Materials Project"]}, "unpaired_electrons": {"+1": 0, "0": 1, "-1": 0}}, "ground_state": {"method": "r²SCAN", "program": "our DFT code", "energy_above_hull_meV_per_atom": 0, "magnetic_order": "none"}, "notes_on_the_results": {"notes": ["Aligned by the mean electrostatic potential, HSE06's valence-band top lies 1.13 eV below r²SCAN's, and its conduction-band bottom 0.17 eV above r²SCAN's, whose gap is 8.31 eV with the supercell's settings. Unless it is said below, a deep level stays put while those edges move, so its depth changes by that edge's shift.", "At a charge of +1, it has 6 F at 2.00 Å, where Li had 6 F at 2.06 Å. At a charge of −1, it has 6 F at 1.96 to 2.06 Å, where Li had 6 F at 2.06 Å, and one F atom has moved 1.9 Å off its site. At a charge of 0 the defect has the localised electron. 28% of its orbital is on one Al, with 53% in all on five F nearby. The Al's 6 bonds to F, of 1.75 to 1.83 Å, lengthen by between 0.03 and 0.24 Å. The Al moves 0.26 Å relative to those neighbours.", "The following capture's numbers are only for information, and aren't settled, since the energy of one of its two charges isn't. At a charge of 0 the defect can capture a hole from the valence-band top, which frees 8.70 eV. The atoms then move, by 5.4 amu^½ Å in mass-weighted distance, and give 3.35 eV to phonons, so the emission peaks at 5.35 eV. Of that relaxation, 0.61 eV is the correction for the cell's size, mostly for the ions' polarisation beyond it. The motion and its forces are only those within the cell. By the forces that set off that motion, the phonons' mean energy is 51 meV, and so the Huang–Rhys factor is 65. That makes the band 0.98 eV wide at half its height in the cold, and 1.12 eV at 300 K. The two states' parabolas cross 2.1 eV up, which is the classical barrier to capture without light. Any error in HSE06's gap passes into these energies.", "At a charge of −1 the extra electrons spread widely from each of the search's usual starting structures that settled in PBEsol, whose conduction band lies too low. So two distorted starting structures were relaxed again at a k-point where that band lies 0.93 eV higher. The lowest structure that kept those electrons localised was relaxed in r²SCAN at the usual k-point, and kept them there too.", "At a charge of 0 the electron is loosely trapped. In our tests such ones came out up to 1.1 eV deeper than in HSE06, so that charge's energy and levels aren't settled.", "These numbers aren't settled, and are only for information. The charges that came out stable are +1, 0 and −1. With the Fermi level at the valence-band top, the formation energy came out at 1.51 eV at a charge of 0. A localised carrier's energy is from an orbital of the distorted cell without it, and moves with its band edge from r²SCAN to HSE06. Counted from the valence-band top, the runs put the level (+1/0) at 8.71 eV and the level (0/−1) at 8.90 eV.", "F₂ is taken as no richer than at 1000 K and 1 bar, and all else is at 0 K. With the Fermi level less than 7.20 eV above the valence-band top its energy is below zero, so it would form until it had pushed the Fermi level back.", "Only the nearest neighbours are listed, so longer bonds may be left out. HSE06 often makes so wide a gap too narrow, by a few tenths of an eV or, in the widest, by over 2 eV, so levels may lie further from one edge or both than is given, and one just inside the true gap may be missed. The edges' error also passes into the formation energies of charged states, and of those with a shallow or localised carrier."], "on_the_method": {"known_error": "Twenty donors' levels were 0.15 eV from measured ones on average, but the seven deeper than 0.1 eV were 0.4 off and the worst 1.4; formation energies were 0.5 eV off for Schottky and Frenkel pairs, nearly all in halides, and a like calculation of neutral oxygen vacancies was 0.8 eV off."}}, "run_times": {"this_property": ["Our DFT code, r²SCAN single point (18 atoms, 50 k-points): 7 s on 4 vCPUs (AMD EPYC).", "Our DFT code, HSE06 single point with band energies (18 atoms, 3×3×3 k-mesh, bands at 1 k-point): 25 s on 16 vCPUs (AMD EPYC).", "Our DFT code, r²SCAN single point with band energies (18 atoms, 108 k-points, bands at 4 k-points): 10 s on 4 vCPUs (AMD EPYC).", "Our DFT code, r²SCAN DFPT Γ-point phonons, permittivity and Born charges with their ground state (18 atoms, 50 k-points, further k-points of its own for the field's response): 27 s on 16 vCPUs (AMD EPYC).", "pydefect, finite-size charge corrections, 12 runs: 2 to 5 s each on 4 vCPUs (Intel Xeon), summing to 33 s.", "Its runs, timed or not, include those on the perfect crystal, and any on an element, but not those behind its hull of competing phases."]}}